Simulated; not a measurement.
{"formula": "W", "space_group": "Im-3m", "property": "dilute substitutional solute", "of": {"solute": "Mo"}, "method": {"name": "r²SCAN supercell, relaxed in a fixed cell and corrected for its strain", "program": "dft", "known_error": "In pure non-magnetic metals, plain r²SCAN missed 22 measured heats of solution by 0.13 eV on average and up to 0.5, 32 changes of volume by 0.6 Å³ and up to 3.8, with transition metals' the worst, and 18 bindings with a vacancy by 0.07 eV and up to 0.2, and all three heats at saturation were 0.3 to 0.7 eV too high."}, "notes": ["One atom of Mo took the place of one of W in a supercell of 54 atoms that repeats every 9.5 Å, and the atoms were relaxed in the fixed cell.", "No site between the atoms was calculated. Each relaxation kept its starting symmetry, so a lower form with less would have been missed. Zero-point motion and the entropy of vibrations are left out.", "The values leave out spin–orbit coupling."], "values": {"replaces": "W", "heat_of_solution_from_its_element_eV": 0.0, "heat_of_solution_at_saturation_eV": 0.01, "change_of_volume_Å3_per_solute_atom": -0.2, "strongest_binding_with_a_neighbouring_vacancy_eV": 0.03}, "structure": {"cell": {"a": 3.169}, "sites": [["W", "2a", 0, 0, 0]], "relaxed_in": "r²SCAN", "starting_structure": "a measured one from the Crystallography Open Database"}, "ground_state": {"method": "r²SCAN", "program": "dft", "energy_above_hull_meV_per_atom": 0, "magnetic_order": "none"}, "notes_on_the_results": {"notes": ["Its heat of solution is 0.00 eV, counted from bcc Mo (space group Im-3m). At saturation the heat is 0.01 eV, with a chemical potential, counted from the element at 0 K, of −0.02 eV for Mo, in equilibrium with solid W₇Mo from Alexandria. That heat depends on how stable solid W₇Mo really is, for which only a predicted structure was used. With little or no cost even then, it may dissolve far beyond the dilute limit, or form a compound that isn't listed.", "Relaxing moves the nearest atoms: 14 W by under 0.01 Å on average. By the cell's stress and the host's bulk modulus, each atom of Mo would hardly change the crystal's volume, by −0.2 Å³. The Mo has next to no moment.", "Its binding energy with a vacancy of W at 2.74 Å is 0.03 eV, so they attract. There the Mo moves 0.02 Å towards the empty site. With other neighbours it is −0.01 eV for W at 3.17 Å. Each is counted from the solute and the vacancy in cells of their own, with every cell corrected for its strain."]}, "run_times": {"this_property": ["Choice of a supercell: 3 s on 16 vCPUs (Intel Xeon).", "r²SCAN single point, 3 runs (1 atom, 24×24×24 k-mesh): 5 s each on 4 vCPUs (AMD EPYC), summing to 15 s.", "r²SCAN single point, 10 runs: from 22 s (54 atoms, 3×3×3 k-mesh, spin-polarised) to 2.4 min (53 atoms, 256 k-points) on 16 vCPUs (AMD EPYC), summing to 11 min.", "r²SCAN relaxation in a fixed cell, 8 runs (3×3×3 k-mesh): from 15 s (54 atoms, 2 steps) to 50 s (53 atoms, 6 steps) on 16 vCPUs (AMD EPYC), summing to 3.7 min.", "Together these used 4.0 vCPU-hours.", "Its runs, timed or not, include those on the perfect crystal, but not any shared ones behind its elements' energies and its competing phases."]}}